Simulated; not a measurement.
{"formula": "HfO2", "space_group": "Fm-3m", "property": "relaxed structure and formation energy", "method": {"name": "r²SCAN", "program": "dft", "known_error": "On oxides and halides in our tests, it missed measured formation enthalpies by 0.07 eV per atom and volumes by 1% on average. Its competing phases and elements may have used one too. Put on one zero, their energies agreed within 0.13 meV per atom in nine of ten, but about one magnetic run in fifty ended in another state."}, "notes": ["A learned potential took the relaxation's first steps, and DFT finished it. No distortion of lower symmetry was looked for, except any that an order of spins or orbitals brings, so the crystal may be unstable against one.", "The values with spin–orbit coupling rest on a further run, with no atom moved. All the others leave it out.", "The hull is built from a list of measured and predicted phases of these elements, in the same method. Most of those were relaxed by a learned potential and then loosely by DFT, which in a few left the potential's cell as it was.", "In our tests the cohesive energies of 22 transition metals missed by 0.4 eV per atom on average, and a compound carries its elements' errors in proportion.", "The formation energy is relative to hcp Hf and O₂ molecules.", "The gap in r²SCAN is typically 20 to 30% too narrow, by our tests."], "caution": "Some of these results are doubtful; see the notes after them.", "values": {"formation_energy_eV_per_atom": -3.721, "energy_above_hull_meV_per_atom": 81, "cohesive_energy_eV_per_atom": 7.74, "band_gap_eV": 4.3, "gap_is_direct": true, "least_direct_gap_eV": 4.3, "density_g_per_cm3": 10.8, "volume_Å3_per_atom": 10.79, "magnetic_order": "none", "formation_energy_with_spin_orbit_eV_per_atom": -3.714, "band_gap_with_spin_orbit_eV": 4.31, "least_direct_gap_with_spin_orbit_eV": 4.31, "dimensions_of_bonding": 3, "is_polar": false, "nearest_neighbours_Å": {"Hf–O": 2.19}, "neighbours": {"Hf": "8 O at 2.19 Å [HfO₈ cube]", "O": "4 Hf at 2.19 Å"}, "shortest_distances_of_other_pairs_Å": {"Hf–Hf": 3.58}, "lowest_mixture_of_other_formulas": [{"formula": "Hf7O13", "space_group": "P-1", "share_of_atoms": 0.952, "formation_energy_eV_per_atom": -3.582, "structure_is_by_analogy": true}, {"formula": "O2", "space_group": "C2/m", "share_of_atoms": 0.048, "formation_energy_eV_per_atom": -0.028, "structure_is_from": "the Materials Project"}], "energy_above_that_mixture_meV_per_atom": -308}, "measured": ["Measured on HfO2 (monoclinic, P21/c): band gap 6.0 eV (approximate).", "Measured on HfO2 (phase not stated): band gap 6.0 eV (gate oxide).", "Measured on HfO2 (phase not stated): cohesive energy 7.815 eV per atom (heats of formation).", "Measured: density 10.3 g/cm³ (fluorite, high-temperature phase).", "Measured on HfO2 (phase not stated): formation enthalpy -1146 kJ/mol, or -3.959 eV/atom.", "Measured on HfO2 (phase not stated): formation enthalpy -1094 kJ/mol.", "Measured on HfO2 (phase not stated): formation enthalpy -271.5 kcal/mol (298 K).", "Measured on HfO2 (monoclinic, P21/c): smallest direct gap 5.61 eV (powder, 300 K, diffuse reflectance).", "Measured on HfO2 (phase not stated): smallest direct gap 5.9 eV.", "Measured: volume 11.15 Å³/atom (diffraction)."], "structure": {"cell": {"a": 5.058}, "sites": [["Hf", "4a", 0, 0, 0], ["O", "8c", 0.25, 0.25, 0.25]], "relaxed_in": "r²SCAN", "before_relaxation": {"source": "a calculated one from the Materials Project", "space_group": "Fm-3m", "cell": {"a": 5.032}, "sites": [["Hf", "4a", 0, 0, 0], ["O", "8c", 0.25, 0.25, 0.25]]}}, "notes_on_the_results": {"notes": ["Through its 8 O, Hf shares edges with 12 Hf.", "The crystal lies 81 meV per atom above another structure of this formula, a measured one (COD 1528988) in space group P2_1/c. That structure has a formation energy of −3.802 eV per atom and 11.6 Å³ per atom, and is listed with 12 atoms in its primitive cell. On its own mesh of k-points, that structure's gap is 4.6 eV in r²SCAN.", "No moments survive from a start with parallel spins.", "The band gap is direct, at X."]}, "run_times": {"relaxation_and_ground_state": ["r²SCAN single point, 3 runs (3 atoms): from 3 s (6×6×6 k-mesh) to 5 s (7×7×7 k-mesh, spin-polarised) on 4 vCPUs (AMD EPYC), summing to 12 s.", "r²SCAN relaxation (3 atoms, 7×7×7 k-mesh, 5 steps): 5 s on 4 vCPUs (AMD EPYC).", "r²SCAN single point with band energies, 2 runs (3 atoms, 7×7×7 k-mesh): 4 s (bands at 3 k-points) and 5 s (bands at 74 k-points) on 4 vCPUs (AMD EPYC).", "r²SCAN+SOC single point with band energies (3 atoms, 6×6×6 k-mesh, bands at 7 k-points): 4 s on 4 vCPUs (AMD EPYC).", "Together these used 2.0 vCPU-minutes."]}}